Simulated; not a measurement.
{"material": "Cu(111) on Sn-ended SrSnO₃(010) (orthorhombic perovskite structure)", "family": "metal films on oxides and halides", "design": {"metal": "Cu(111)", "substrate": "SrSnO3(010):Sn"}, "interface": "Cu(111) on Sn-ended SrSnO₃(010) (orthorhombic perovskite structure)", "metal_structure": "fcc", "model": "A clean film on a clean face, at 0 K. It is strained to a common cell with at least six of its atoms to a layer, and never to a smaller one or a multiple of that, even where the two lattices match, so it usually meets the face at many different sites. The work of adhesion is the work to part them, or twice the metal's surface energy if that is less. The contact angle follows from it by the Young–Dupré equation.", "method": "r²SCAN+rVV10 with PAW at 450 eV, in the DFT code. The learned potential PET-MAD searched for the face's reconstruction and the film's placing, and DFT relaxed the lowest that it found, with the ceramic's lower half held and the film's outer layers rigid. There is no dipole correction. Each material's crystal and surface energy, and an insulator's band edges, were calculated once beforehand, and aren't among this design's timed runs.", "check_against_measurements": {"summary": "The work of adhesion was compared with published wetting, mostly read at second hand (Harding 1970, Ogino 1973, Li 1992, Gladkikh 2015, and others). Nearly all is of liquid drops, whose works were divided by 0.78, the median ratio of the liquids' measured tensions to the calculated surface energies. On 46 pairs, changes were 0.73 J/m² off, against 0.84 for predicting none, but changes of substrate alone were no better than predicting none, and Fe, Co and Ni on silica came out about 1 J/m² too low. So the least change is supported only for a change of metal. A single contact angle, fitted to all pairs, does better, at 0.60. Pairs that reacted in the laboratory were left out, though some are allowed here, such as Ti on MgO. The angle was not scored, and the height and the barrier are unchecked. Three pairs that were found later, on Y₂O₃ and BaTiO₃, were missed by 0.4 to 0.6 J/m², and leave those figures nearly as they are. Only 16 of the listed crystals were compared, so the rest are unchecked, as are films of Sb, Bi and compounds.", "properties": {"work of adhesion": {"bar": "missed, with an error in a change of 0.73 J/m² where at most 0.45 was allowed, and 73% of signs right where 80% were needed", "least_change_taken_as_resolved": "0.8 J/m²"}}, "failed": {"a work of adhesion's change between two substrates": "an error in a change of 0.68 J/m², against a bar of 0.45 and 0.60 for predicting no change"}}, "warnings": ["This face's ending names its highest atoms, or an ionic crystal's highest cation, which needn't make up its whole outer plane."], "work_of_adhesion_J_per_m2": 1.66, "work_to_part_J_per_m2": 1.66, "work_to_part_before_sides_relax_J_per_m2": 2.1, "work_to_part_by_PET_MAD_J_per_m2": 1.25, "given_back_as_sides_relax_J_per_m2": {"film": 0.07, "ceramic": 0.37}, "contact_angle_degrees": 96, "metal_surface_energy_J_per_m2": 1.85, "ceramic_surface_energy_mean_of_both_faces_J_per_m2": 1.5, "first_layer_above_highest_ceramic_atom_angstrom": 1.72, "first_layer_to_nearest_ceramic_atom": {"Cu–Sr": {"least_angstrom": 4.28, "mean_angstrom": 4.7, "film_atoms": 23, "film_atoms_near_the_least": 13, "near_means_within_angstrom": 0.35}, "Cu–O": {"least_angstrom": 2.01, "mean_angstrom": 2.54, "film_atoms": 23, "film_atoms_near_the_least": 10, "near_means_within_angstrom": 0.35}, "Cu–Sn": {"least_angstrom": 2.56, "mean_angstrom": 2.88, "film_atoms": 23, "film_atoms_near_the_least": 12, "near_means_within_angstrom": 0.35}}, "in_the_top_angstrom_of_a_cell_of_the_bare_face": "4 O and 2 Sn", "area_angstrom2": 130.3, "film_principal_strains": [0.0624, -0.0285], "angle_as_laid_between_film_shortest_in_plane_bond_and_face_shortest_repeat_degrees": 11.3, "k_mesh": [2, 2, 1], "electron_barrier_with_HSE06_edges_eV": 1.07, "ceramic_HSE06_gap_on_its_mesh_eV": 3.64, "barrier_range_over_the_middle_atoms_eV": 0.21, "barrier_definition": "The bulk's HSE06 conduction edge, lined up on the electrostatic potential at the slab's middle atoms, less the slab's r²SCAN+rVV10 Fermi level. The range is the span of those atoms' line-ups. That span is between single sites of a thin, relaxed slab, and isn't the mean's error. In 173 test designs the innermost atoms alone moved the mean by at most about 0.25 eV.", "bulk_HSE06_and_r2SCAN_edges_seconds_on_16_CPUs": 79, "crystals": ["SrSnO₃ is indexed in Pnma, with a = 5.713 Å, b = 8.066 Å, c = 5.703 Å, as DFT relaxed it. It started from the Crystallography Open Database's entry 9014162, which PET-MAD relaxed first."], "structure_relaxed_by_PET_MAD": {"cell_angstrom": [[11.406, 0.0, 0.0], [0.0, 11.426, 0.0], [0.0, 0.0, 33.667]], "elements": ["Sr", "Sr", "Sr", "Sr", "Sr", "Sr", "Sr", "Sr", "O", "O", "O", "O", "O", "O", "O", "O", "O", "O", "O", "O", "O", "O", "O", "O", "Sn", "Sn", "Sn", "Sn", "Sn", "Sn", "Sn", "Sn", "O", "O", "O", "O", "O", "O", "O", "O", "Sr", "Sr", "Sr", "Sr", "Sr", "Sr", "Sr", "Sr", "O", "O", "O", "O", "O", "O", "O", "O", "O", "O", "O", "O", "O", "O", "O", "O", "Sn", "Sn", "Sn", "Sn", "Sn", "Sn", "Sn", "Sn", "O", "O", "O", "O", "O", "O", "O", "O", "Sr", "Sr", "Sr", "Sr", "Sr", "Sr", "Sr", "Sr", "O", "O", "O", "O", "O", "O", "O", "O", "O", "O", "O", "O", "O", "O", "O", "O", "Sn", "Sn", "Sn", "Sn", "Sn", "Sn", "Sn", "Sn", "O", "O", "O", "O", "O", "O", "O", "O", "Sr", "Sr", "Sr", "Sr", "Sr", "Sr", "Sr", "Sr", "O", "O", "O", "O", "O", "O", "O", "O", "O", "O", "O", "O", "O", "O", "O", "O", "Sn", "Sn", "Sn", "Sn", "Sn", "Sn", "Sn", "Sn", "O", "O", "O", "O", "O", "O", "O", "O", "Cu", "Cu", "Cu", "Cu", "Cu", "Cu", "Cu", "Cu", "Cu", "Cu", "Cu", "Cu", "Cu", "Cu", "Cu", "Cu", "Cu", "Cu", "Cu", "Cu", "Cu", "Cu", "Cu", "Cu", "Cu", "Cu", "Cu", "Cu", "Cu", "Cu", "Cu", "Cu", "Cu", "Cu", "Cu", "Cu", "Cu", "Cu", "Cu", "Cu", "Cu", "Cu", "Cu", "Cu", "Cu", "Cu", "Cu", "Cu", "Cu", "Cu", "Cu", "Cu", "Cu", "Cu", "Cu", "Cu", "Cu", "Cu", "Cu", "Cu", "Cu", "Cu", "Cu", "Cu", "Cu", "Cu", "Cu", "Cu", "Cu", "Cu", "Cu", "Cu", "Cu", "Cu", "Cu", "Cu", "Cu", "Cu", "Cu", "Cu", "Cu", "Cu", "Cu", "Cu", "Cu", "Cu", "Cu", "Cu", "Cu", "Cu", "Cu", "Cu"], "positions_angstrom": [[2.941, 0.195, 5.661], [2.941, 5.908, 5.661], [8.644, 0.195, 5.661], [8.644, 5.908, 5.661], [11.314, 3.051, 5.661], [11.314, 8.764, 5.661], [5.611, 3.051, 5.661], [5.611, 8.764, 5.661], [3.144, 2.762, 5.5], [3.144, 8.476, 5.5], [8.847, 2.762, 5.5], [8.847, 8.476, 5.5], [5.408, 5.619, 5.5], [5.408, 11.332, 5.5], [11.111, 5.619, 5.5], [11.111, 11.332, 5.5], [1.687, 4.556, 7.308], [1.687, 10.269, 7.308], [7.39, 4.556, 7.308], [7.39, 10.269, 7.308], [1.162, 1.699, 7.308], [1.162, 7.413, 7.308], [6.865, 1.699, 7.308], [6.865, 7.413, 7.308], [2.841, 2.872, 7.51], [2.841, 8.585, 7.51], [8.544, 2.872, 7.51], [8.544, 8.585, 7.51], [0.008, 0.015, 7.51], [0.008, 5.728, 7.51], [5.711, 0.015, 7.51], [5.711, 5.728, 7.51], [4.032, 1.195, 7.791], [4.032, 6.908, 7.791], [9.735, 1.195, 7.791], [9.735, 6.908, 7.791], [4.521, 4.052, 7.792], [4.521, 9.765, 7.792], [10.224, 4.052, 7.792], [10.224, 9.765, 7.792], [2.874, 5.556, 9.565], [2.874, 11.269, 9.565], [8.578, 5.556, 9.565], [8.578, 11.269, 9.565], [5.68, 2.699, 9.565], [5.68, 8.412, 9.565], [11.383, 2.699, 9.565], [11.383, 8.412, 9.565], [2.492, 2.936, 9.552], [2.492, 8.65, 9.552], [8.195, 2.936, 9.552], [8.195, 8.65, 9.552], [0.359, 0.08, 9.552], [0.359, 5.793, 9.552], [6.062, 0.08, 9.552], [6.062, 5.793, 9.552], [4.472, 4.092, 11.308], [4.472, 9.806, 11.308], [10.175, 4.092, 11.308], [10.175, 9.806, 11.308], [4.083, 1.236, 11.308], [4.083, 6.949, 11.308], [9.786, 1.236, 11.308], [9.786, 6.949, 11.308], [0.0, 0.0, 11.568], [0.0, 5.713, 11.568], [5.703, 0.0, 11.568], [5.703, 5.713, 11.568], [2.852, 2.857, 11.568], [2.852, 8.57, 11.568], [8.555, 2.857, 11.568], [8.555, 8.57, 11.568], [1.236, 1.616, 11.854], [1.236, 7.33, 11.854], [6.94, 1.616, 11.854], [6.94, 7.33, 11.854], [1.615, 4.473, 11.854], [1.615, 10.186, 11.854], [7.318, 4.473, 11.854], [7.318, 10.186, 11.854], [2.816, 0.153, 13.576], [2.817, 5.876, 13.58], [8.526, 0.15, 13.578], [8.521, 5.869, 13.582], [0.026, 3.015, 13.577], [0.025, 8.722, 13.58], [5.736, 3.016, 13.575], [5.739, 8.727, 13.579], [3.234, 2.775, 13.606], [3.231, 8.515, 13.61], [8.919, 2.792, 13.604], [8.92, 8.505, 13.609], [5.328, 5.649, 13.604], [5.321, 11.351, 13.615], [11.028, 5.65, 13.606], [11.037, 11.349, 13.604], [1.609, 4.477, 15.337], [1.622, 10.198, 15.369], [7.31, 4.478, 15.364], [7.316, 10.204, 15.365], [1.236, 1.628, 15.346], [1.239, 7.344, 15.359], [6.925, 1.621, 15.36], [6.938, 7.336, 15.356], [2.844, 2.866, 15.618], [2.852, 8.589, 15.627], [8.544, 2.858, 15.618], [8.543, 8.574, 15.629], [11.414, 0.007, 15.617], [11.408, 5.72, 15.621], [5.698, 0.006, 15.635], [5.701, 5.727, 15.618], [4.101, 1.268, 15.97], [4.102, 6.991, 15.924], [9.801, 1.261, 15.896], [9.799, 6.976, 15.931], [4.448, 4.127, 15.912], [4.456, 9.842, 15.978], [10.143, 4.123, 15.928], [10.154, 9.831, 15.917], [2.921, 5.587, 17.597], [2.887, 11.291, 17.672], [8.555, 5.539, 17.587], [8.606, 11.264, 17.558], [5.634, 2.713, 17.589], [5.63, 8.407, 17.66], [11.375, 2.7, 17.586], [11.381, 8.427, 17.594], [2.435, 2.961, 17.678], [2.451, 8.655, 17.702], [8.096, 2.914, 17.67], [8.092, 8.693, 17.681], [0.417, 0.098, 17.659], [0.464, 5.783, 17.659], [6.138, 0.116, 17.74], [6.087, 5.821, 17.678], [4.41, 4.161, 19.195], [4.442, 9.86, 19.381], [10.159, 4.131, 19.25], [10.139, 9.865, 19.228], [4.106, 1.295, 19.417], [4.105, 7.017, 19.351], [9.787, 1.284, 19.19], [9.818, 6.981, 19.15], [-0.06, 11.46, 19.653], [-0.055, 5.729, 19.623], [5.69, 11.426, 19.717], [5.665, 5.687, 19.678], [2.857, 2.909, 19.674], [2.836, 8.586, 19.704], [8.605, 2.856, 19.644], [8.624, 8.537, 19.645], [1.12, 1.79, 19.969], [1.057, 7.477, 20.071], [6.907, 1.688, 20.326], [6.933, 7.347, 20.056], [1.68, 4.665, 20.178], [1.686, 10.371, 20.014], [7.389, 4.51, 19.99], [7.39, 10.186, 20.247], [12.633, 13.484, 21.961], [14.698, 15.016, 22.174], [14.175, 17.474, 21.964], [13.747, 19.999, 22.226], [13.211, 10.973, 21.946], [17.12, 14.15, 21.944], [16.597, 16.603, 22.188], [16.067, 19.035, 22.044], [15.67, 21.52, 22.012], [15.171, 12.588, 21.984], [19.102, 15.726, 21.991], [18.59, 18.19, 21.993], [18.05, 20.621, 22.004], [17.551, 11.666, 22.246], [21.536, 14.642, 22.078], [21.167, 17.144, 22.082], [20.631, 19.582, 22.176], [20.054, 22.052, 21.966], [19.588, 13.128, 22.063], [12.185, 16.028, 22.032], [11.713, 18.67, 21.975], [22.495, 21.134, 22.059], [21.979, 12.139, 22.131], [12.15, 12.118, 24.036], [14.083, 13.62, 24.062], [13.617, 16.129, 24.092], [13.124, 18.582, 24.09], [12.61, 21.101, 24.086], [16.551, 12.704, 24.121], [16.133, 15.136, 24.112], [15.558, 17.64, 24.101], [15.148, 20.125, 24.131], [14.593, 11.165, 24.02], [18.549, 14.181, 24.048], [18.113, 16.663, 24.08], [17.575, 19.131, 24.042], [17.098, 21.605, 24.102], [21.034, 13.2, 24.094], [20.525, 15.67, 24.065], [20.044, 18.136, 24.077], [19.532, 20.629, 24.086], [19.108, 11.685, 24.104], [11.669, 14.604, 24.036], [22.579, 17.095, 24.05], [22.099, 19.58, 24.084], [21.507, 22.092, 24.075], [11.605, 10.723, 26.112], [13.589, 12.214, 26.112], [13.093, 14.698, 26.112], [12.597, 17.182, 26.112], [12.101, 19.666, 26.112], [16.068, 11.22, 26.112], [15.572, 13.704, 26.112], [15.077, 16.188, 26.112], [14.581, 18.672, 26.112], [14.085, 21.156, 26.112], [18.052, 12.71, 26.112], [17.556, 15.194, 26.112], [17.06, 17.678, 26.112], [16.564, 20.162, 26.112], [20.532, 11.717, 26.112], [20.036, 14.201, 26.112], [19.54, 16.685, 26.112], [19.044, 19.169, 26.112], [18.548, 21.653, 26.112], [22.516, 13.207, 26.112], [22.02, 15.691, 26.112], [21.524, 18.175, 26.112], [21.028, 20.659, 26.112], [12.597, 13.373, 28.168], [14.581, 14.863, 28.168], [14.085, 17.347, 28.168], [13.589, 19.831, 28.168], [13.093, 10.889, 28.168], [17.06, 13.87, 28.168], [16.564, 16.354, 28.168], [16.068, 18.838, 28.168], [15.572, 21.322, 28.168], [15.077, 12.379, 28.168], [19.044, 15.36, 28.168], [18.548, 17.844, 28.168], [18.052, 20.328, 28.168], [17.556, 11.386, 28.168], [21.524, 14.366, 28.168], [21.028, 16.85, 28.168], [20.532, 19.334, 28.168], [20.036, 21.818, 28.168], [19.54, 12.876, 28.168], [12.101, 15.857, 28.168], [11.605, 18.341, 28.168], [22.516, 20.825, 28.168], [22.02, 11.882, 28.168]]}, "structure_relaxed_by_DFT": {"cell_angstrom": [[11.406, 0.0, 0.0], [0.0, 11.426, 0.0], [0.0, 0.0, 33.667]], "elements": ["Sr", "Sr", "Sr", "Sr", "Sr", "Sr", "Sr", "Sr", "O", "O", "O", "O", "O", "O", "O", "O", "O", "O", "O", "O", "O", "O", "O", "O", "Sn", "Sn", "Sn", "Sn", "Sn", "Sn", "Sn", "Sn", "O", "O", "O", "O", "O", "O", "O", "O", "Sr", "Sr", "Sr", "Sr", "Sr", "Sr", "Sr", "Sr", "O", "O", "O", "O", "O", "O", "O", "O", "O", "O", "O", "O", "O", "O", "O", "O", "Sn", "Sn", "Sn", "Sn", "Sn", "Sn", "Sn", "Sn", "O", "O", "O", "O", "O", "O", "O", "O", "Sr", "Sr", "Sr", "Sr", "Sr", "Sr", "Sr", "Sr", "O", "O", "O", "O", "O", "O", "O", "O", "O", "O", "O", "O", "O", "O", "O", "O", "Sn", "Sn", "Sn", "Sn", "Sn", "Sn", "Sn", "Sn", "O", "O", "O", "O", "O", "O", "O", "O", "Sr", "Sr", "Sr", "Sr", "Sr", "Sr", "Sr", "Sr", "O", "O", "O", "O", "O", "O", "O", "O", "O", "O", "O", "O", "O", "O", "O", "O", "Sn", "Sn", "Sn", "Sn", "Sn", "Sn", "Sn", "Sn", "O", "O", "O", "O", "O", "O", "O", "O", "Cu", "Cu", "Cu", "Cu", "Cu", "Cu", "Cu", "Cu", "Cu", "Cu", "Cu", "Cu", "Cu", "Cu", "Cu", "Cu", "Cu", "Cu", "Cu", "Cu", "Cu", "Cu", "Cu", "Cu", "Cu", "Cu", "Cu", "Cu", "Cu", "Cu", "Cu", "Cu", "Cu", "Cu", "Cu", "Cu", "Cu", "Cu", "Cu", "Cu", "Cu", "Cu", "Cu", "Cu", "Cu", "Cu", "Cu", "Cu", "Cu", "Cu", "Cu", "Cu", "Cu", "Cu", "Cu", "Cu", "Cu", "Cu", "Cu", "Cu", "Cu", "Cu", "Cu", "Cu", "Cu", "Cu", "Cu", "Cu", "Cu", "Cu", "Cu", "Cu", "Cu", "Cu", "Cu", "Cu", "Cu", "Cu", "Cu", "Cu", "Cu", "Cu", "Cu", "Cu", "Cu", "Cu", "Cu", "Cu", "Cu", "Cu", "Cu", "Cu"], "positions_angstrom": [[2.941, 0.195, 5.661], [2.941, 5.908, 5.661], [8.644, 0.195, 5.661], [8.644, 5.908, 5.661], [11.314, 3.051, 5.661], [11.314, 8.764, 5.661], [5.611, 3.051, 5.661], [5.611, 8.764, 5.661], [3.144, 2.762, 5.5], [3.144, 8.476, 5.5], [8.847, 2.762, 5.5], [8.847, 8.476, 5.5], [5.408, 5.619, 5.5], [5.408, 11.332, 5.5], [11.111, 5.619, 5.5], [11.111, 11.332, 5.5], [1.687, 4.556, 7.308], [1.687, 10.269, 7.308], [7.39, 4.556, 7.308], [7.39, 10.269, 7.308], [1.162, 1.699, 7.308], [1.162, 7.413, 7.308], [6.865, 1.699, 7.308], [6.865, 7.413, 7.308], [2.841, 2.872, 7.51], [2.841, 8.585, 7.51], [8.544, 2.872, 7.51], [8.544, 8.585, 7.51], [0.008, 0.015, 7.51], [0.008, 5.728, 7.51], [5.711, 0.015, 7.51], [5.711, 5.728, 7.51], [4.032, 1.195, 7.791], [4.032, 6.908, 7.791], [9.735, 1.195, 7.791], [9.735, 6.908, 7.791], [4.521, 4.052, 7.792], [4.521, 9.765, 7.792], [10.224, 4.052, 7.792], [10.224, 9.765, 7.792], [2.874, 5.556, 9.565], [2.874, 11.269, 9.565], [8.578, 5.556, 9.565], [8.578, 11.269, 9.565], [5.68, 2.699, 9.565], [5.68, 8.412, 9.565], [11.383, 2.699, 9.565], [11.383, 8.412, 9.565], [2.492, 2.936, 9.552], [2.492, 8.65, 9.552], [8.195, 2.936, 9.552], [8.195, 8.65, 9.552], [0.359, 0.08, 9.552], [0.359, 5.793, 9.552], [6.062, 0.08, 9.552], [6.062, 5.793, 9.552], [4.472, 4.092, 11.308], [4.472, 9.806, 11.308], [10.175, 4.092, 11.308], [10.175, 9.806, 11.308], [4.083, 1.236, 11.308], [4.083, 6.949, 11.308], [9.786, 1.236, 11.308], [9.786, 6.949, 11.308], [0.0, 0.0, 11.568], [0.0, 5.713, 11.568], [5.703, 0.0, 11.568], [5.703, 5.713, 11.568], [2.852, 2.857, 11.568], [2.852, 8.57, 11.568], [8.555, 2.857, 11.568], [8.555, 8.57, 11.568], [1.236, 1.616, 11.854], [1.236, 7.33, 11.854], [6.94, 1.616, 11.854], [6.94, 7.33, 11.854], [1.615, 4.473, 11.854], [1.615, 10.186, 11.854], [7.318, 4.473, 11.854], [7.318, 10.186, 11.854], [2.827, 0.152, 13.577], [2.826, 5.872, 13.577], [8.527, 0.152, 13.579], [8.527, 5.866, 13.579], [0.023, 3.01, 13.576], [0.021, 8.721, 13.579], [5.731, 3.01, 13.576], [5.734, 8.728, 13.58], [3.236, 2.78, 13.593], [3.233, 8.511, 13.596], [8.924, 2.793, 13.593], [8.922, 8.504, 13.595], [5.328, 5.648, 13.592], [5.328, 11.36, 13.602], [11.025, 5.65, 13.593], [11.031, 11.358, 13.589], [1.6, 4.47, 15.298], [1.608, 10.184, 15.319], [7.307, 4.471, 15.327], [7.307, 10.192, 15.331], [1.25, 1.617, 15.311], [1.248, 7.332, 15.32], [6.943, 1.615, 15.324], [6.949, 7.329, 15.318], [2.844, 2.871, 15.605], [2.849, 8.586, 15.612], [8.546, 2.862, 15.608], [8.546, 8.575, 15.613], [11.415, 0.01, 15.599], [11.411, 5.72, 15.607], [5.707, 0.012, 15.625], [5.708, 5.726, 15.604], [4.109, 1.274, 15.922], [4.109, 6.99, 15.886], [9.806, 1.266, 15.868], [9.805, 6.977, 15.895], [4.448, 4.129, 15.88], [4.452, 9.846, 15.92], [10.144, 4.124, 15.899], [10.152, 9.834, 15.875], [2.91, 5.591, 17.588], [2.872, 11.297, 17.628], [8.564, 5.552, 17.585], [8.609, 11.27, 17.551], [5.646, 2.727, 17.585], [5.654, 8.414, 17.611], [11.38, 2.703, 17.581], [11.385, 8.433, 17.571], [2.421, 2.979, 17.632], [2.43, 8.658, 17.646], [8.1, 2.924, 17.639], [8.098, 8.684, 17.64], [0.42, 0.102, 17.613], [0.466, 5.792, 17.624], [6.165, 0.122, 17.682], [6.117, 5.815, 17.633], [4.407, 4.181, 19.142], [4.435, 9.883, 19.213], [10.152, 4.156, 19.176], [10.133, 9.884, 19.128], [4.131, 1.323, 19.22], [4.134, 7.045, 19.209], [9.805, 1.301, 19.131], [9.838, 7.009, 19.091], [-0.062, 11.451, 19.614], [-0.056, 5.74, 19.594], [5.655, 11.433, 19.657], [5.657, 5.713, 19.636], [2.882, 2.893, 19.63], [2.881, 8.598, 19.648], [8.619, 2.869, 19.616], [8.64, 8.558, 19.616], [1.139, 1.771, 19.92], [1.111, 7.454, 20.04], [6.887, 1.719, 20.264], [6.938, 7.375, 20.031], [1.682, 4.654, 20.108], [1.694, 10.362, 19.948], [7.387, 4.527, 19.952], [7.374, 10.208, 20.18], [12.647, 13.499, 21.903], [14.693, 15.006, 22.11], [14.153, 17.471, 21.916], [13.737, 20.002, 22.155], [13.19, 10.996, 21.872], [17.127, 14.126, 21.867], [16.585, 16.588, 22.123], [16.052, 19.028, 21.959], [15.661, 21.518, 21.949], [15.166, 12.584, 21.941], [19.107, 15.686, 21.932], [18.596, 18.134, 21.946], [18.045, 20.565, 21.904], [17.559, 11.638, 22.162], [21.522, 14.604, 22.006], [21.171, 17.117, 22.006], [20.632, 19.561, 22.118], [20.048, 22.017, 21.892], [19.58, 13.092, 21.992], [12.172, 16.017, 21.958], [11.716, 18.643, 21.924], [22.499, 21.115, 21.995], [21.986, 12.114, 22.072], [12.146, 12.106, 23.967], [14.089, 13.614, 24.001], [13.61, 16.115, 24.015], [13.128, 18.578, 24.015], [12.609, 21.089, 24.008], [16.564, 12.674, 24.046], [16.143, 15.115, 24.033], [15.551, 17.619, 24.029], [15.149, 20.105, 24.052], [14.587, 11.148, 23.964], [18.55, 14.158, 23.973], [18.111, 16.645, 24.006], [17.563, 19.109, 23.97], [17.105, 21.574, 24.019], [21.032, 13.175, 24.024], [20.529, 15.651, 23.998], [20.053, 18.115, 24.006], [19.522, 20.602, 24.007], [19.1, 11.66, 24.018], [11.656, 14.588, 23.962], [22.581, 17.08, 23.98], [22.098, 19.571, 24.02], [21.502, 22.071, 24.009], [11.612, 10.708, 26.025], [13.596, 12.199, 26.025], [13.1, 14.683, 26.025], [12.604, 17.167, 26.025], [12.108, 19.651, 26.025], [16.076, 11.205, 26.025], [15.58, 13.689, 26.025], [15.084, 16.173, 26.025], [14.588, 18.657, 26.025], [14.092, 21.141, 26.025], [18.059, 12.696, 26.025], [17.563, 15.18, 26.025], [17.067, 17.664, 26.025], [16.571, 20.148, 26.025], [20.539, 11.702, 26.025], [20.043, 14.186, 26.025], [19.547, 16.67, 26.025], [19.051, 19.154, 26.025], [18.555, 21.638, 26.025], [22.523, 13.192, 26.025], [22.027, 15.676, 26.025], [21.531, 18.16, 26.025], [21.035, 20.644, 26.025], [12.604, 13.358, 28.081], [14.588, 14.848, 28.081], [14.092, 17.332, 28.081], [13.596, 19.816, 28.081], [13.1, 10.874, 28.081], [17.067, 13.855, 28.081], [16.571, 16.339, 28.081], [16.076, 18.823, 28.081], [15.58, 21.307, 28.081], [15.084, 12.364, 28.081], [19.051, 15.345, 28.081], [18.555, 17.829, 28.081], [18.059, 20.313, 28.081], [17.563, 11.371, 28.081], [21.531, 14.352, 28.081], [21.035, 16.836, 28.081], [20.539, 19.32, 28.081], [20.043, 21.804, 28.081], [19.547, 12.861, 28.081], [12.108, 15.842, 28.081], [11.612, 18.326, 28.081], [22.523, 20.81, 28.081], [22.027, 11.868, 28.081]]}, "notes_on_the_results": {"warnings": ["The ceramic's top, from which the height is taken, is at its highest O, and 0.39 Å above the bare face's. Of the atoms in its outer 1 Å, 5 of 16 O have risen by 0.16 to 0.39 Å and 8 of 16 O have sunk by 0.20 to 0.33 Å. The rest have kept their heights within 0.1 Å."]}, "run_times": ["search of a film's placings with PET-MAD (252 atoms): 322 s on 16 vCPUs (AMD EPYC).", "r²SCAN+rVV10 relaxation of a slab, 5 runs (92 to 252 atoms): 85 to 1,133 s each on 16 vCPUs (AMD EPYC, Intel Xeon).", "r²SCAN+rVV10 levels of a slab (252 atoms): 278 s on 16 vCPUs (Intel Xeon)."]}